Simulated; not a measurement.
{"formula": "BaErCuTe2Se", "space_group": "Cmcm", "property": "refractive index and optical absorption", "method": {"name": "r²SCAN+rVV10 by independent particles, moved to HSE06's gap, without excitons, local fields, phonons or spin–orbit coupling", "program": "our DFT code", "known_error": "We have no test with 4f electrons held in the core, and in our tests on 54 other crystals with direct gaps over 1.2 eV, it missed the refractive index measured below the gap by 3% on average."}, "notes": ["If p, d or f levels of Te form a band edge, spin–orbit coupling mixes them, which can brighten a weak or forbidden transition, though not one that parity forbids, and can shrink the spread between polarisations. The 4f electrons of Er are held in the core, so every transition from or to them is missing, and the real crystal can absorb light below these onsets.", "The onsets share the error of HSE06's gap. In our tests on 80 compounds of Cu or Ag, HSE06 missed the measured gap by 0.35 eV on average, and was usually too narrow.", "Coordinates of k are in the reciprocal axes of the conventional cell.", "The remaining notes are on the crystal's structure and ground state.", "Er is calculated as trivalent, with its 4f electrons held in the core, so their moment and levels are left out. Its PAW file is pslibrary's, regenerated with an added f projector that was set by agreement with VASP.", "r²SCAN+rVV10 puts Cu's and Ag's filled d levels too high, so such a compound's gap is typically 0.6 to 1.1 eV too narrow, and can close.", "With spin–orbit coupling a gap in r²SCAN+rVV10 is usually too narrow, so it needn't be nearer the real one than the gap without.", "The ground state's values with spin–orbit coupling are our DFT code's without it, plus the changes that VASP finds in r²SCAN, since our DFT code can't add it with our PAW files that hold 4f electrons in the core."], "caution": "Some of these results are doubtful; see the notes after them.", "values": {"refractive_index_at_long_wavelengths": 2.77, "electronic_permittivity": 7.69, "refractive_index_at_589_nm": 3.13, "refractive_index_at_589_nm_by_polarisation": {"along a": 3.13, "along b": 3.21, "along c": 3.06}, "birefringence_at_long_wavelengths": 0.058, "birefringence_at_589_nm": 0.156, "abbe_number": null, "onset_of_direct_absorption_at_1_per_μm_eV": 1.87, "onset_above_band_gap_eV": 0.63, "onset_of_direct_absorption_at_10_per_μm_eV": 3.04, "direct_absorption_at_589_nm_per_μm": 2.0, "efficiency_of_an_ideal_solar_cell_0.5_μm_thick_by_direct_absorption_percent": 15.0}, "structure": {"cell": {"a": 4.302, "b": 14.651, "c": 10.763}, "sites": [["Ba", "4c", 0, 0.2686, 0.25], ["Er", "4a", 0, 0, 0], ["Cu", "4c", 0, 0.5288, 0.25], ["Te", "8f", 0, 0.3608, 0.5591], ["Se", "4c", 0, 0.9385, 0.25]], "relaxed_in": "r²SCAN+rVV10", "starting_structure": "a calculated one from the Open Quantum Materials Database"}, "ground_state": {"method": "r²SCAN+rVV10", "program": "our DFT code", "energy_above_hull_meV_per_atom": 0, "magnetic_order_without_4f_moments": "none"}, "notes_on_the_results": {"notes": ["Every transition is moved up by 0.49 eV, which makes the least direct gap 1.71 eV, as in HSE06. The band gap in HSE06 is 1.24 eV, and without phonons nothing is absorbed between the two.", "The transition across r²SCAN+rVV10's least direct gap, at the zone-boundary point k = (0, 1, 0), is weak: its Kane energy 2|p|²/m is 0.13 eV, as a mean over polarisations (0.27 along a, 0.00 along b and 0.11 along c). That is summed over the 2 transitions within about 0.03 eV of the lowest. The first transition at that point whose mean Kane energy is 1 eV or more lies 1.34 eV higher.", "Some polarisation reaches 1 per μm at 1.74 eV, and at 2.49 eV all of them do, a spread of 0.75 eV. By axis, it is first reached at 1.74 eV along a, 2.04 eV along b and 2.49 eV along c.", "Up to 9 eV, the mean ε₂, smoothed by 0.1 eV, has peaks of 12 at 3.8 eV and 9.0 at 6.3 eV.", "Light of 589 nm lies above the direct gap, so the index there is the real part of a complex one, which we haven't tested and which can change fast with the wavelength. The mean index rises by 0.2000 from 656 to 486 nm, for an Abbe number of 10.7, which doesn't count, since the crystal absorbs at or near those wavelengths.", "Sunlight (AM1.5G) offers 38.3 mA/cm² above the band gap of 1.24 eV, of which a film 500 nm thick on a mirror, with no reflection at its front, absorbs 17.8 by direct transitions. With only the radiative loss of a perfect absorber with that gap, a film's efficiency would be 15.0%. With so indirect a gap a real film also absorbs with a phonon's help, as silicon does, and could be far more efficient.", "Spin–orbit coupling, which is left out, narrows the least direct gap by an estimated 0.13 eV, and may move the onsets by as much.", "The remaining notes are on the crystal's structure and ground state.", "The ground state's band edges weren't searched for again with spin–orbit coupling, so its gap with that may be too wide."]}, "run_times": {"this_property": ["Our DFT code, HSE06 single point with band energies (12 atoms, 60 k-points, bands at 3 k-points): 4.2 min on 16 vCPUs (Intel Xeon).", "Our DFT code, HSE06 single point (12 atoms, 60 k-points): 1.8 min on 16 vCPUs (AMD EPYC).", "Our DFT code, r²SCAN+rVV10 single point with independent-particle optics (12 atoms, 120 k-points, 60-point k-mesh for the optics, 169 bands, k·p interpolation between the k-points): 59 s on 4 vCPUs (AMD EPYC).", "Our DFT code, r²SCAN+rVV10 single point with independent-particle optics (12 atoms, 120 k-points, 1 k-point for the optics, 39 empty bands): 32 s on 4 vCPUs (AMD EPYC).", "Together these used 1.7 vCPU-hours."]}}